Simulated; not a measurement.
{"formula": "Hf4NbPd3", "space_group": "P4/mmm", "property": "plasma frequency and Fermi velocity", "method": {"name": "r²SCAN", "program": "The DFT code and BoltzTraP2 26.3.1", "known_error": "In our tests on 28 metals, its plasma frequencies missed the measured ones by 13% in the median and were mostly too high, most of all in the magnets Fe and FeSn, at 1.7 and 2.6 times the measured."}, "notes": ["BoltzTraP2 interpolated the bands from 900 irreducible k-points. The sums over the Fermi surface are at 300 K, without spin–orbit coupling. The plasma frequency is Drude's, unscreened. All electrons are taken to have one mean free path λ, which isn't calculated. Correlations that make electrons heavier are left out."], "structure": {"cell": {"a": 3.281, "c": 13.77}, "sites": [["Hf", "2g", 0, 0, 0.1296], ["Hf", "2g", 0, 0, 0.3775], ["Nb", "1c", 0.5, 0.5, 0], ["Pd", "1d", 0.5, 0.5, 0.5], ["Pd", "2h", 0.5, 0.5, 0.2547]], "relaxed_in": "r²SCAN", "starting_structure": "a calculated one from the Alexandria database"}, "values": {"plasma_frequency_eV": 4.39, "rms_fermi_velocity_1e5_m_per_s": 3.78, "resistivity_times_mean_free_path_1e-16_ohm_m2": 10.4, "lowest_plasma_frequency_eV": 3.05, "highest_plasma_frequency_eV": 4.93, "resistivity_times_mean_free_path_along_best_axis_1e-16_ohm_m2": 8.34, "resistivity_times_mean_free_path_along_worst_axis_1e-16_ohm_m2": 20.0}, "ground_state": {"method": "r²SCAN", "program": "dft", "energy_above_hull_meV_per_atom": 82, "magnetic_order": "none"}, "notes_on_the_results": {"notes": ["The plasma frequency is 4.93 eV in the ab plane and 3.05 along c, with a root mean square of 4.39. On their own k-mesh, these sums have 0.96 states per eV and atom at the Fermi level.", "The resistivity times λ is 8.34 × 10⁻¹⁶ Ω m² in the ab plane and 20.0 along c, with a harmonic mean of 10.4."]}, "run_times": {"this_property": ["r²SCAN single point with band energies, 2 runs (8 atoms, 288 k-points): 22 s (bands at 63 k-points) and 31 s (bands at 144 k-points) on 4 vCPUs (Intel Xeon).", "r²SCAN single point with band energies, 5 runs (8 atoms, 288 k-points): from 10 s (bands at 360 k-points) to 30 s (bands at 320 k-points) on 16 vCPUs, summing to 1.9 min.", "BoltzTraP2, band interpolation and Boltzmann transport, 4 runs (8 atoms, 7 bands): from 3 s (63 irreducible k-points) to 10 s (900 irreducible k-points) on 4 vCPUs (Intel Xeon), summing to 22 s.", "Together these used 35 vCPU-minutes."]}}